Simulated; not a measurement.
{"material": "amorphous Zn₀.₈Ba₀.₂O₁ on 4H-SiC", "family": "amorphous insulators on GaN and silicon carbide", "design": {"channel": "4H-SiC", "host": "Zn", "guest": "Ba", "share": 0.2, "nitrogen": 0}, "what": "one periodic stack of amorphous Zn₀.₈Ba₀.₂O₁ and 4H-SiC(0001), with two interfaces", "formula": "Ba12Zn48C120H24O72Si120", "method": "Quenched from the melt with the learned potential PET-MAD, and partly relaxed in r²SCAN with the channel's inner planes held. The barriers use this stack's line-up, HSE06 edges for the channel, and dielectric-dependent PBE0 edges for the vibrating glass. The channel is two mirrored halves, whose backs are capped with hydrogen and face each other across a gap.", "check_against_measurements": {"summary": "Barriers for holes were compared with 18 photoemission values from three groups, mostly of simple oxides on GaN. A change of insulator within one group's values was 0.63 eV off, against 1.03 eV for predicting no change, but among the metal oxides alone it was hardly better than predicting no change. Barriers for electrons failed the same check (1.6 eV off, no better than no change), and oxynitrides, the interface's own dipole and the other properties are unchecked.", "properties": {"barrier for holes": {"bar": "missed, with an error in a change of 0.63 eV, where 0.5 was allowed and predicting no change gives 1.03", "least_change_taken_as_resolved": "0.65 eV"}}, "failed": {"barrier for electrons": "an error in a change of 1.63 eV, against a bar of 0.50 and 1.60 for predicting no change"}}, "known_limit": "Against 12 measured cases on GaN and SiC, ten of this method's conduction edges were within about 0.8 eV, as often high as low. MgO's was about 3 eV too low, and that of an oxide of Al and Ti 1.5 eV too high. So a change in the barrier for electrons between insulators was no better than predicting none.", "caveats": ["By our own rule, a cell is partly crystallised if its cations' strongest Bragg peak is over half a perfect crystal's. Glassy ones have 0.15 to 0.4 of it, and some lie between.", "The hybrid's gaps of these glasses can miss those of real films by about 2 eV either way. Silica's is 9.9 eV against a measured 8.9 (Afanas'ev and Stesmans, 2000), and MgO's barriers on GaN are 2.3 eV for holes and 0.1 for electrons, against a measured 1.2 and 2.8 (Supardan and colleagues, 2019)."], "quench_ps": 14.1, "partly_crystallised": false, "strongest_bragg_peak_of_the_cations": 0.315, "barriers_ev": {"electrons": -0.705, "holes": 1.149}, "r2scan_gap_at_one_k_point_ev": 0.138, "largest_force_left_ev_angstrom": 0.169, "structure_from_learned_potential": {"lattice_angstrom": [[9.228, 5.328, 0.0], [-9.228, 5.328, 0.0], [0.0, 0.0, 51.18]], "sites_fractional": [["Si", 0.0024, 0.5017, 0.5356], ["Si", 0.1675, 0.8335, 0.536], ["Si", 0.0005, 0.0009, 0.5359], ["Si", 0.1647, 0.3337, 0.5348], ["Si", 0.3351, 0.6704, 0.5354], ["Si", 0.3305, 0.1677, 0.5347], ["Si", 0.4976, 0.5003, 0.5364], ["Si", 0.6666, 0.8345, 0.5355], ["Si", 0.5028, 0.004, 0.5353], ["Si", 0.6637, 0.334, 0.535], ["Si", 0.8332, 0.6663, 0.5358], ["Si", 0.8338, 0.1711, 0.5354], ["C", 0.1675, 0.6678, 0.5232], ["C", 0.3343, 0.0011, 0.5234], ["C", 0.1644, 0.1672, 0.5228], ["C", 0.3328, 0.5016, 0.5235], ["C", 0.5013, 0.8363, 0.5233], ["C", 0.4987, 0.3352, 0.523], ["C", 0.6653, 0.6668, 0.5236], ["C", 0.8337, 0.0023, 0.5238], ["C", 0.6671, 0.1691, 0.5229], ["C", 0.8338, 0.4999, 0.5236], ["C", 0.0006, 0.8343, 0.5237], ["C", 0.9998, 0.3348, 0.5227], ["Si", 0.1666, 0.6668, 0.4864], ["Si", 0.3335, 0.0, 0.4864], ["Si", 0.1659, 0.1665, 0.4861], ["Si", 0.3333, 0.5003, 0.4864], ["Si", 0.5001, 0.8338, 0.4863], ["Si", 0.4999, 0.334, 0.4863], ["Si", 0.6662, 0.6665, 0.4866], ["Si", 0.8335, 0.0004, 0.4866], ["Si", 0.6667, 0.167, 0.4862], ["Si", 0.8335, 0.5, 0.4865], ["Si", 0.0001, 0.8335, 0.4866], ["Si", 0.9998, 0.3335, 0.4861], ["C", 0.1667, 0.5, 0.4741], ["C", 0.3333, 0.8333, 0.4741], ["C", 0.1667, 1.0, 0.4741], ["C", 0.3333, 0.3333, 0.4741], ["C", 0.5, 0.6667, 0.4741], ["C", 0.5, 0.1667, 0.4741], ["C", 0.6667, 0.5, 0.4741], ["C", 0.8333, 0.8333, 0.4741], ["C", 0.6667, 1.0, 0.4741], ["C", 0.8333, 0.3333, 0.4741], ["C", 0.0, 0.6667, 0.4741], ["C", 0.0, 0.1667, 0.4741], ["Si", 0.1667, 0.5, 0.4371], ["Si", 0.3333, 0.8333, 0.4371], ["Si", 0.1667, 1.0, 0.4371], ["Si", 0.3333, 0.3333, 0.4371], ["Si", 0.5, 0.6667, 0.4371], ["Si", 0.5, 0.1667, 0.4371], ["Si", 0.6667, 0.5, 0.4371], ["Si", 0.8333, 0.8333, 0.4371], ["Si", 0.6667, 1.0, 0.4371], ["Si", 0.8333, 0.3333, 0.4371], ["Si", 0.0, 0.6667, 0.4371], ["Si", 0.0, 0.1667, 0.4371], ["C", 0.1667, 0.6667, 0.4247], ["C", 0.3333, 0.0, 0.4247], ["C", 0.1667, 0.1667, 0.4247], ["C", 0.3333, 0.5, 0.4247], ["C", 0.5, 0.8333, 0.4247], ["C", 0.5, 0.3333, 0.4247], ["C", 0.6667, 0.6667, 0.4247], ["C", 0.8333, 0.0, 0.4247], ["C", 0.6667, 0.1667, 0.4247], ["C", 0.8333, 0.5, 0.4247], ["C", 0.0, 0.8333, 0.4247], ["C", 0.0, 0.3333, 0.4247], ["Si", 0.1667, 0.6667, 0.3878], ["Si", 0.3333, 0.0, 0.3878], ["Si", 0.1667, 0.1667, 0.3878], ["Si", 0.3333, 0.5, 0.3878], ["Si", 0.5, 0.8333, 0.3878], ["Si", 0.5, 0.3333, 0.3878], ["Si", 0.6667, 0.6667, 0.3878], ["Si", 0.8333, 0.0, 0.3878], ["Si", 0.6667, 0.1667, 0.3878], ["Si", 0.8333, 0.5, 0.3878], ["Si", 0.0, 0.8333, 0.3878], ["Si", 0.0, 0.3333, 0.3878], ["C", 1.0, 0.5, 0.3757], ["C", 0.1667, 0.8333, 0.3757], ["C", 0.0, 0.0, 0.3757], ["C", 0.1667, 0.3333, 0.3757], ["C", 0.3333, 0.6667, 0.3757], ["C", 0.3333, 0.1667, 0.3757], ["C", 0.5, 0.5, 0.3757], ["C", 0.6667, 0.8333, 0.3757], ["C", 0.5, 1.0, 0.3757], ["C", 0.6667, 0.3333, 0.3757], ["C", 0.8333, 0.6667, 0.3757], ["C", 0.8333, 0.1667, 0.3757], ["Si", 1.0, 0.5, 0.3387], ["Si", 0.1667, 0.8333, 0.3387], ["Si", 0.0, 0.0, 0.3387], ["Si", 0.1667, 0.3333, 0.3387], ["Si", 0.3333, 0.6667, 0.3387], ["Si", 0.3333, 0.1667, 0.3387], ["Si", 0.5, 0.5, 0.3387], ["Si", 0.6667, 0.8333, 0.3387], ["Si", 0.5, 1.0, 0.3387], ["Si", 0.6667, 0.3333, 0.3387], ["Si", 0.8333, 0.6667, 0.3387], ["Si", 0.8333, 0.1667, 0.3387], ["C", 0.1667, 0.6667, 0.3263], ["C", 0.3333, 0.0, 0.3263], ["C", 0.1667, 0.1667, 0.3263], ["C", 0.3333, 0.5, 0.3263], ["C", 0.5, 0.8333, 0.3263], ["C", 0.5, 0.3333, 0.3263], ["C", 0.6667, 0.6667, 0.3263], ["C", 0.8333, 0.0, 0.3263], ["C", 0.6667, 0.1667, 0.3263], ["C", 0.8333, 0.5, 0.3263], ["C", 0.0, 0.8333, 0.3263], ["C", 0.0, 0.3333, 0.3263], ["H", 0.1667, 0.6667, 0.3054], ["H", 0.3333, 0.0, 0.3054], ["H", 0.1667, 0.1667, 0.3054], ["H", 0.3333, 0.5, 0.3054], ["H", 0.5, 0.8333, 0.3054], ["H", 0.5, 0.3333, 0.3054], ["H", 0.6667, 0.6667, 0.3054], ["H", 0.8333, 0.0, 0.3054], ["H", 0.6667, 0.1667, 0.3054], ["H", 0.8333, 0.5, 0.3054], ["H", 0.0, 0.8333, 0.3054], ["H", 0.0, 0.3333, 0.3054], ["Si", 0.0004, 0.5026, 0.9995], ["Si", 0.1651, 0.8362, 0.9983], ["Si", 0.0021, 0.0049, 0.0006], ["Si", 0.1685, 0.3367, 0.9995], ["Si", 0.3341, 0.6695, 0.999], ["Si", 0.3331, 0.1685, 0.9993], ["Si", 0.501, 0.5045, 0.9995], ["Si", 0.6699, 0.8398, 0.9988], ["Si", 0.4994, 0.0017, 0.9994], ["Si", 0.6678, 0.3365, 0.998], ["Si", 0.8327, 0.6701, 0.9994], ["Si", 0.8339, 0.171, 0.9993], ["C", 0.1676, 0.6698, 0.0116], ["C", 0.3322, 0.0012, 0.0122], ["C", 0.1693, 0.1716, 0.0127], ["C", 0.3337, 0.5031, 0.0122], ["C", 0.5004, 0.835, 0.0119], ["C", 0.5015, 0.3365, 0.0116], ["C", 0.6672, 0.671, 0.0121], ["C", 0.8338, 0.004, 0.0125], ["C", 0.6665, 0.17, 0.0117], ["C", 0.8333, 0.502, 0.0119], ["C", 1.0, 0.8355, 0.0123], ["C", 0.0015, 0.3366, 0.0123], ["Si", 0.167, 0.6675, 0.0485], ["Si", 0.3329, 1.0, 0.0487], ["Si", 0.1674, 0.1678, 0.049], ["Si", 0.3333, 0.5005, 0.0488], ["Si", 0.5, 0.8334, 0.0486], ["Si", 0.5005, 0.3338, 0.0485], ["Si", 0.6668, 0.6677, 0.0487], ["Si", 0.833, 0.0004, 0.0489], ["Si", 0.6666, 0.1675, 0.0485], ["Si", 0.8331, 0.5, 0.0486], ["Si", 0.0001, 0.8335, 0.0488], ["Si", 0.0003, 0.3338, 0.0488], ["C", 0.1667, 0.5, 0.0614], ["C", 0.3333, 0.8333, 0.0614], ["C", 0.1667, 1.0, 0.0614], ["C", 0.3333, 0.3333, 0.0614], ["C", 0.5, 0.6667, 0.0614], ["C", 0.5, 0.1667, 0.0614], ["C", 0.6667, 0.5, 0.0614], ["C", 0.8333, 0.8333, 0.0614], ["C", 0.6667, 1.0, 0.0614], ["C", 0.8333, 0.3333, 0.0614], ["C", 0.0, 0.6667, 0.0614], ["C", 0.0, 0.1667, 0.0614], ["Si", 0.1667, 0.5, 0.0984], ["Si", 0.3333, 0.8333, 0.0984], ["Si", 0.1667, 1.0, 0.0984], ["Si", 0.3333, 0.3333, 0.0984], ["Si", 0.5, 0.6667, 0.0984], ["Si", 0.5, 0.1667, 0.0984], ["Si", 0.6667, 0.5, 0.0984], ["Si", 0.8333, 0.8333, 0.0984], ["Si", 0.6667, 1.0, 0.0984], ["Si", 0.8333, 0.3333, 0.0984], ["Si", 0.0, 0.6667, 0.0984], ["Si", 0.0, 0.1667, 0.0984], ["C", 0.1667, 0.6667, 0.1107], ["C", 0.3333, 0.0, 0.1107], ["C", 0.1667, 0.1667, 0.1107], ["C", 0.3333, 0.5, 0.1107], ["C", 0.5, 0.8333, 0.1107], ["C", 0.5, 0.3333, 0.1107], ["C", 0.6667, 0.6667, 0.1107], ["C", 0.8333, 0.0, 0.1107], ["C", 0.6667, 0.1667, 0.1107], ["C", 0.8333, 0.5, 0.1107], ["C", 0.0, 0.8333, 0.1107], ["C", 0.0, 0.3333, 0.1107], ["Si", 0.1667, 0.6667, 0.1476], ["Si", 0.3333, 0.0, 0.1476], ["Si", 0.1667, 0.1667, 0.1476], ["Si", 0.3333, 0.5, 0.1476], ["Si", 0.5, 0.8333, 0.1476], ["Si", 0.5, 0.3333, 0.1476], ["Si", 0.6667, 0.6667, 0.1476], ["Si", 0.8333, 0.0, 0.1476], ["Si", 0.6667, 0.1667, 0.1476], ["Si", 0.8333, 0.5, 0.1476], ["Si", 0.0, 0.8333, 0.1476], ["Si", 0.0, 0.3333, 0.1476], ["C", 1.0, 0.5, 0.1598], ["C", 0.1667, 0.8333, 0.1598], ["C", 0.0, 0.0, 0.1598], ["C", 0.1667, 0.3333, 0.1598], ["C", 0.3333, 0.6667, 0.1598], ["C", 0.3333, 0.1667, 0.1598], ["C", 0.5, 0.5, 0.1598], ["C", 0.6667, 0.8333, 0.1598], ["C", 0.5, 1.0, 0.1598], ["C", 0.6667, 0.3333, 0.1598], ["C", 0.8333, 0.6667, 0.1598], ["C", 0.8333, 0.1667, 0.1598], ["Si", 1.0, 0.5, 0.1968], ["Si", 0.1667, 0.8333, 0.1968], ["Si", 0.0, 0.0, 0.1968], ["Si", 0.1667, 0.3333, 0.1968], ["Si", 0.3333, 0.6667, 0.1968], ["Si", 0.3333, 0.1667, 0.1968], ["Si", 0.5, 0.5, 0.1968], ["Si", 0.6667, 0.8333, 0.1968], ["Si", 0.5, 1.0, 0.1968], ["Si", 0.6667, 0.3333, 0.1968], ["Si", 0.8333, 0.6667, 0.1968], ["Si", 0.8333, 0.1667, 0.1968], ["C", 0.1667, 0.6667, 0.2091], ["C", 0.3333, 0.0, 0.2091], ["C", 0.1667, 0.1667, 0.2091], ["C", 0.3333, 0.5, 0.2091], ["C", 0.5, 0.8333, 0.2091], ["C", 0.5, 0.3333, 0.2091], ["C", 0.6667, 0.6667, 0.2091], ["C", 0.8333, 0.0, 0.2091], ["C", 0.6667, 0.1667, 0.2091], ["C", 0.8333, 0.5, 0.2091], ["C", 0.0, 0.8333, 0.2091], ["C", 0.0, 0.3333, 0.2091], ["H", 0.1667, 0.6667, 0.23], ["H", 0.3333, 0.0, 0.23], ["H", 0.1667, 0.1667, 0.23], ["H", 0.3333, 0.5, 0.23], ["H", 0.5, 0.8333, 0.23], ["H", 0.5, 0.3333, 0.23], ["H", 0.6667, 0.6667, 0.23], ["H", 0.8333, 0.0, 0.23], ["H", 0.6667, 0.1667, 0.23], ["H", 0.8333, 0.5, 0.23], ["H", 0.0, 0.8333, 0.23], ["H", 0.0, 0.3333, 0.23], ["O", 0.9552, 0.8947, 0.713], ["O", 0.6382, 0.3114, 0.6705], ["O", 0.4757, 0.8148, 0.7544], ["O", 0.3344, 0.6626, 0.9668], ["Ba", 0.4826, 0.3389, 0.9337], ["O", 0.6558, 0.3292, 0.5673], ["O", 0.1122, 0.4511, 0.9135], ["O", 0.9558, 0.3812, 0.8163], ["O", 0.8633, 0.0063, 0.6705], ["O", 0.4038, 0.0709, 0.9165], ["O", 0.496, 0.9998, 0.968], ["Zn", 0.3277, 0.3273, 0.5892], ["Zn", 0.0975, 0.9227, 0.7433], ["O", 0.1665, 0.3399, 0.9674], ["Zn", 0.4967, 0.6641, 0.5959], ["O", 0.3985, 0.446, 0.6709], ["Ba", 0.6666, 0.0432, 0.9305], ["Zn", 0.1757, 0.5079, 0.5854], ["O", 0.1696, 0.2194, 0.6148], ["Ba", 0.9676, 0.8609, 0.9325], ["Zn", 0.1194, 0.0008, 0.6914], ["Zn", 0.8347, 0.35, 0.5861], ["Zn", 0.47, 0.1581, 0.5873], ["O", 0.7366, 0.7441, 0.8813], ["Ba", 0.4676, 0.9138, 0.8298], ["O", 0.7728, 0.6391, 0.6704], ["O", 0.661, 0.0781, 0.7975], ["Zn", 0.8222, 0.8193, 0.5874], ["O", 0.9313, 0.9845, 0.8376], ["O", 0.8585, 0.6097, 0.8445], ["O", 0.6623, 0.656, 0.6103], ["Zn", 0.2764, 0.7114, 0.7451], ["Zn", 0.332, 0.9945, 0.9507], ["O", 0.6608, 0.9995, 0.8662], ["O", 0.8314, 0.6688, 0.9679], ["O", 0.2974, 0.5352, 0.6151], ["O", 0.4666, 0.9533, 0.6993], ["Zn", 0.7296, 0.87, 0.8516], ["Zn", 0.7695, 0.244, 0.7296], ["Zn", 0.0238, 0.4945, 0.7868], ["Zn", 0.2889, 0.2751, 0.725], ["Zn", 0.3457, 0.8552, 0.5891], ["O", 0.8294, 0.6625, 0.5673], ["O", 0.4891, 0.8411, 0.6131], ["Ba", 0.5678, 0.5047, 0.85], ["O", 0.2722, 0.1869, 0.8665], ["O", 0.0831, 0.8822, 0.8832], ["O", 0.1599, 0.097, 0.6604], ["O", 0.1601, 0.3328, 0.5671], ["Zn", 0.1645, 0.5057, 0.9486], ["Zn", 0.114, 0.4261, 0.7276], ["O", 0.8374, 0.1771, 0.9679], ["Zn", 0.6103, 0.7163, 0.9075], ["O", 0.6739, 0.3465, 0.9659], ["Zn", 0.32, 0.7019, 0.6342], ["Zn", 0.0197, 0.1953, 0.6825], ["Zn", 0.001, 0.1728, 0.9509], ["Zn", 0.1256, 0.9387, 0.5932], ["Ba", 0.6491, 0.317, 0.7924], ["Zn", 0.6711, 0.992, 0.5903], ["Ba", 0.9525, 0.5052, 0.6677], ["Zn", 0.9996, 0.1638, 0.5902], ["O", 0.084, 0.234, 0.7189], ["O", 0.6661, 0.8361, 0.5677], ["O", 0.1711, 0.5171, 0.764], ["Ba", 0.0426, 0.2317, 0.8817], ["O", 0.3216, 0.1681, 0.5662], ["O", 0.8926, 0.5596, 0.7758], ["O", 0.0094, 0.4964, 0.5677], ["O", 0.5904, 0.7622, 0.6943], ["O", 0.8585, 0.5704, 0.9125], ["Ba", 0.4337, 0.558, 0.7807], ["O", 0.8678, 0.3432, 0.8741], ["O", 0.4387, 0.3598, 0.8091], ["O", 0.0021, 0.506, 0.9676], ["O", 0.585, 0.1793, 0.7457], ["O", 0.7996, 0.4409, 0.6146], ["Ba", 0.9205, 0.1324, 0.8004], ["Zn", 0.366, 0.1853, 0.8308], ["Zn", 0.2398, 0.3828, 0.645], ["O", 0.4196, 0.4605, 0.7339], ["O", 0.6685, 0.8449, 0.9671], ["O", 0.059, 0.3462, 0.6598], ["Zn", 0.58, 0.4591, 0.6733], ["O", 0.1633, 0.8414, 0.9667], ["Zn", 0.7892, 0.8121, 0.6891], ["O", 0.2095, 0.7267, 0.6582], ["Zn", 0.1048, 0.9946, 0.8514], ["O", 0.3347, 0.1659, 0.9678], ["O", 0.8339, 0.1811, 0.5677], ["Zn", 0.5807, 0.8813, 0.7204], ["O", 0.0035, 0.9902, 0.7663], ["O", 0.9604, 0.8702, 0.6174], ["O", 0.3139, 0.9987, 0.6103], ["Zn", 0.6321, 0.3332, 0.635], ["O", 0.263, 0.0864, 0.7205], ["O", 0.5778, 0.7297, 0.8276], ["Zn", 0.5958, 0.013, 0.7642], ["Zn", 0.2931, 0.138, 0.6327], ["Zn", 0.4248, 0.5672, 0.7021], ["O", 0.7595, 0.0577, 0.7348], ["Zn", 0.977, 0.0395, 0.6377], ["O", 0.5137, 0.0133, 0.5679], ["Zn", 0.9326, 0.0422, 0.7353], ["O", 0.1365, 0.7709, 0.7368], ["O", 0.9992, 0.9997, 0.5681], ["Zn", 0.8448, 0.5165, 0.9503], ["Zn", 0.8994, 0.7, 0.8789], ["O", 0.009, 0.0172, 0.9696], ["O", 0.2304, 0.9791, 0.8245], ["Zn", 0.9596, 0.4747, 0.9038], ["O", 0.4987, 0.5109, 0.9679], ["Ba", 0.6413, 0.0141, 0.657], ["Zn", 0.301, 0.7728, 0.6905], ["Zn", 0.8075, 0.7116, 0.6368], ["Zn", 0.5101, 0.6788, 0.9504], ["O", 0.4895, 0.4951, 0.5686], ["Zn", 0.8997, 0.4599, 0.8436], ["O", 0.4722, 0.2982, 0.6137], ["O", 0.9269, 0.0811, 0.9186], ["Zn", 0.6761, 0.5039, 0.5904], ["O", 0.8321, 0.066, 0.6143], ["O", 0.3392, 0.6778, 0.5675], ["O", 0.9241, 0.4236, 0.72], ["O", 0.5688, 0.2289, 0.8412], ["Zn", 0.9639, 0.5888, 0.7413], ["O", 0.2628, 0.6065, 0.7109], ["Ba", 0.9767, 0.8019, 0.8042], ["Zn", 0.4389, 0.0839, 0.7201], ["Zn", 0.2781, 0.0464, 0.89], ["Zn", 0.6857, 0.1856, 0.8622], ["O", 0.1744, 0.8313, 0.5677]]}, "structure_after_r2scan": {"lattice_angstrom": [[9.228, 5.328, 0.0], [-9.228, 5.328, 0.0], [0.0, 0.0, 51.18]], "sites_fractional": [["Si", 0.002, 0.5004, 0.5355], ["Si", 0.1669, 0.8312, 0.5358], ["Si", 0.9995, 0.9982, 0.5359], ["Si", 0.1639, 0.331, 0.5349], ["Si", 0.3343, 0.6682, 0.5353], ["Si", 0.3296, 0.1653, 0.5347], ["Si", 0.4963, 0.4982, 0.5363], ["Si", 0.6657, 0.832, 0.5356], ["Si", 0.5023, 0.002, 0.5353], ["Si", 0.663, 0.3321, 0.535], ["Si", 0.8322, 0.6641, 0.5359], ["Si", 0.8334, 0.1694, 0.5355], ["C", 0.1671, 0.6662, 0.5231], ["C", 0.3338, 0.9995, 0.5234], ["C", 0.1637, 0.1651, 0.5229], ["C", 0.3316, 0.4995, 0.5236], ["C", 0.5007, 0.8344, 0.5234], ["C", 0.4977, 0.3332, 0.5232], ["C", 0.6646, 0.6649, 0.5237], ["C", 0.8329, 0.0005, 0.524], ["C", 0.6668, 0.1676, 0.5231], ["C", 0.8331, 0.4982, 0.5237], ["C", 0.9997, 0.832, 0.5237], ["C", 0.9994, 0.3331, 0.5229], ["Si", 0.1666, 0.6664, 0.4863], ["Si", 0.3335, 0.9998, 0.4864], ["Si", 0.1658, 0.1662, 0.4862], ["Si", 0.3331, 0.4999, 0.4865], ["Si", 0.5, 0.8335, 0.4863], ["Si", 0.4997, 0.3336, 0.4863], ["Si", 0.666, 0.6661, 0.4866], ["Si", 0.8334, 0.0002, 0.4866], ["Si", 0.6667, 0.1668, 0.4862], ["Si", 0.8334, 0.4996, 0.4865], ["Si", 1.0, 0.8331, 0.4866], ["Si", 0.9998, 0.3332, 0.4862], ["C", 0.1667, 0.5, 0.4741], ["C", 0.3333, 0.8333, 0.4741], ["C", 0.1667, 1.0, 0.4741], ["C", 0.3333, 0.3333, 0.4741], ["C", 0.5, 0.6667, 0.4741], ["C", 0.5, 0.1667, 0.4741], ["C", 0.6667, 0.5, 0.4741], ["C", 0.8333, 0.8333, 0.4741], ["C", 0.6667, 1.0, 0.4741], ["C", 0.8333, 0.3333, 0.4741], ["C", 0.0, 0.6667, 0.4741], ["C", 0.0, 0.1667, 0.4741], ["Si", 0.1667, 0.5, 0.4371], ["Si", 0.3333, 0.8333, 0.4371], ["Si", 0.1667, 1.0, 0.4371], ["Si", 0.3333, 0.3333, 0.4371], ["Si", 0.5, 0.6667, 0.4371], ["Si", 0.5, 0.1667, 0.4371], ["Si", 0.6667, 0.5, 0.4371], ["Si", 0.8333, 0.8333, 0.4371], ["Si", 0.6667, 1.0, 0.4371], ["Si", 0.8333, 0.3333, 0.4371], ["Si", 0.0, 0.6667, 0.4371], ["Si", 0.0, 0.1667, 0.4371], ["C", 0.1667, 0.6667, 0.4247], ["C", 0.3333, 0.0, 0.4247], ["C", 0.1667, 0.1667, 0.4247], ["C", 0.3333, 0.5, 0.4247], ["C", 0.5, 0.8333, 0.4247], ["C", 0.5, 0.3333, 0.4247], ["C", 0.6667, 0.6667, 0.4247], ["C", 0.8333, 0.0, 0.4247], ["C", 0.6667, 0.1667, 0.4247], ["C", 0.8333, 0.5, 0.4247], ["C", 0.0, 0.8333, 0.4247], ["C", 0.0, 0.3333, 0.4247], ["Si", 0.1667, 0.6667, 0.3878], ["Si", 0.3333, 0.0, 0.3878], ["Si", 0.1667, 0.1667, 0.3878], ["Si", 0.3333, 0.5, 0.3878], ["Si", 0.5, 0.8333, 0.3878], ["Si", 0.5, 0.3333, 0.3878], ["Si", 0.6667, 0.6667, 0.3878], ["Si", 0.8333, 0.0, 0.3878], ["Si", 0.6667, 0.1667, 0.3878], ["Si", 0.8333, 0.5, 0.3878], ["Si", 0.0, 0.8333, 0.3878], ["Si", 0.0, 0.3333, 0.3878], ["C", 1.0, 0.5, 0.3757], ["C", 0.1667, 0.8333, 0.3757], ["C", 0.0, 0.0, 0.3757], ["C", 0.1667, 0.3333, 0.3757], ["C", 0.3333, 0.6667, 0.3757], ["C", 0.3333, 0.1667, 0.3757], ["C", 0.5, 0.5, 0.3757], ["C", 0.6667, 0.8333, 0.3757], ["C", 0.5, 1.0, 0.3757], ["C", 0.6667, 0.3333, 0.3757], ["C", 0.8333, 0.6667, 0.3757], ["C", 0.8333, 0.1667, 0.3757], ["Si", 1.0, 0.5, 0.3387], ["Si", 0.1667, 0.8333, 0.3387], ["Si", 0.0, 0.0, 0.3387], ["Si", 0.1667, 0.3333, 0.3387], ["Si", 0.3333, 0.6667, 0.3387], ["Si", 0.3333, 0.1667, 0.3387], ["Si", 0.5, 0.5, 0.3387], ["Si", 0.6667, 0.8333, 0.3387], ["Si", 0.5, 1.0, 0.3387], ["Si", 0.6667, 0.3333, 0.3387], ["Si", 0.8333, 0.6667, 0.3387], ["Si", 0.8333, 0.1667, 0.3387], ["C", 0.1667, 0.6667, 0.3263], ["C", 0.3333, 0.0, 0.3263], ["C", 0.1667, 0.1667, 0.3263], ["C", 0.3333, 0.5, 0.3263], ["C", 0.5, 0.8333, 0.3263], ["C", 0.5, 0.3333, 0.3263], ["C", 0.6667, 0.6667, 0.3263], ["C", 0.8333, 0.0, 0.3263], ["C", 0.6667, 0.1667, 0.3263], ["C", 0.8333, 0.5, 0.3263], ["C", 0.0, 0.8333, 0.3263], ["C", 0.0, 0.3333, 0.3263], ["H", 0.1667, 0.6667, 0.3054], ["H", 0.3333, 0.0, 0.3054], ["H", 0.1667, 0.1667, 0.3054], ["H", 0.3333, 0.5, 0.3054], ["H", 0.5, 0.8333, 0.3054], ["H", 0.5, 0.3333, 0.3054], ["H", 0.6667, 0.6667, 0.3054], ["H", 0.8333, 0.0, 0.3054], ["H", 0.6667, 0.1667, 0.3054], ["H", 0.8333, 0.5, 0.3054], ["H", 0.0, 0.8333, 0.3054], ["H", 0.0, 0.3333, 0.3054], ["Si", 0.0025, 0.5019, 0.9993], ["Si", 0.1663, 0.8353, 0.9981], ["Si", 0.0033, 0.0037, 0.9999], ["Si", 0.1689, 0.335, 0.9991], ["Si", 0.3353, 0.6682, 0.9984], ["Si", 0.335, 0.168, 0.9988], ["Si", 0.5016, 0.5025, 0.999], ["Si", 0.6703, 0.8379, 0.9984], ["Si", 0.5015, 0.0011, 0.9991], ["Si", 0.6692, 0.3353, 0.9982], ["Si", 0.8336, 0.6683, 0.9992], ["Si", 0.8355, 0.1699, 0.9988], ["C", 0.1677, 0.6677, 0.0116], ["C", 0.3319, 0.9989, 0.0121], ["C", 0.1685, 0.1684, 0.0125], ["C", 0.333, 0.5002, 0.0121], ["C", 0.4996, 0.8324, 0.0119], ["C", 0.5008, 0.3337, 0.0116], ["C", 0.6661, 0.6678, 0.0121], ["C", 0.8329, 0.001, 0.0123], ["C", 0.6661, 0.1669, 0.0119], ["C", 0.8336, 0.4995, 0.0121], ["C", 0.9989, 0.8329, 0.0122], ["C", 0.0005, 0.3338, 0.0123], ["Si", 0.1676, 0.6677, 0.0486], ["Si", 0.3335, 0.0002, 0.0487], ["Si", 0.1678, 0.1678, 0.0489], ["Si", 0.3337, 0.5005, 0.0488], ["Si", 0.5003, 0.8334, 0.0487], ["Si", 0.5008, 0.3339, 0.0485], ["Si", 0.6671, 0.6676, 0.0487], ["Si", 0.8335, 0.0005, 0.0488], ["Si", 0.6673, 0.1674, 0.0487], ["Si", 0.8337, 0.5002, 0.0487], ["Si", 0.0005, 0.8337, 0.0488], ["Si", 0.0006, 0.3338, 0.0488], ["C", 0.1667, 0.5, 0.0614], ["C", 0.3333, 0.8333, 0.0614], ["C", 0.1667, 1.0, 0.0614], ["C", 0.3333, 0.3333, 0.0614], ["C", 0.5, 0.6667, 0.0614], ["C", 0.5, 0.1667, 0.0614], ["C", 0.6667, 0.5, 0.0614], ["C", 0.8333, 0.8333, 0.0614], ["C", 0.6667, 1.0, 0.0614], ["C", 0.8333, 0.3333, 0.0614], ["C", 0.0, 0.6667, 0.0614], ["C", 0.0, 0.1667, 0.0614], ["Si", 0.1667, 0.5, 0.0984], ["Si", 0.3333, 0.8333, 0.0984], ["Si", 0.1667, 1.0, 0.0984], ["Si", 0.3333, 0.3333, 0.0984], ["Si", 0.5, 0.6667, 0.0984], ["Si", 0.5, 0.1667, 0.0984], ["Si", 0.6667, 0.5, 0.0984], ["Si", 0.8333, 0.8333, 0.0984], ["Si", 0.6667, 1.0, 0.0984], ["Si", 0.8333, 0.3333, 0.0984], ["Si", 0.0, 0.6667, 0.0984], ["Si", 0.0, 0.1667, 0.0984], ["C", 0.1667, 0.6667, 0.1107], ["C", 0.3333, 0.0, 0.1107], ["C", 0.1667, 0.1667, 0.1107], ["C", 0.3333, 0.5, 0.1107], ["C", 0.5, 0.8333, 0.1107], ["C", 0.5, 0.3333, 0.1107], ["C", 0.6667, 0.6667, 0.1107], ["C", 0.8333, 0.0, 0.1107], ["C", 0.6667, 0.1667, 0.1107], ["C", 0.8333, 0.5, 0.1107], ["C", 0.0, 0.8333, 0.1107], ["C", 0.0, 0.3333, 0.1107], ["Si", 0.1667, 0.6667, 0.1476], ["Si", 0.3333, 0.0, 0.1476], ["Si", 0.1667, 0.1667, 0.1476], ["Si", 0.3333, 0.5, 0.1476], ["Si", 0.5, 0.8333, 0.1476], ["Si", 0.5, 0.3333, 0.1476], ["Si", 0.6667, 0.6667, 0.1476], ["Si", 0.8333, 0.0, 0.1476], ["Si", 0.6667, 0.1667, 0.1476], ["Si", 0.8333, 0.5, 0.1476], ["Si", 0.0, 0.8333, 0.1476], ["Si", 0.0, 0.3333, 0.1476], ["C", 1.0, 0.5, 0.1598], ["C", 0.1667, 0.8333, 0.1598], ["C", 0.0, 0.0, 0.1598], ["C", 0.1667, 0.3333, 0.1598], ["C", 0.3333, 0.6667, 0.1598], ["C", 0.3333, 0.1667, 0.1598], ["C", 0.5, 0.5, 0.1598], ["C", 0.6667, 0.8333, 0.1598], ["C", 0.5, 1.0, 0.1598], ["C", 0.6667, 0.3333, 0.1598], ["C", 0.8333, 0.6667, 0.1598], ["C", 0.8333, 0.1667, 0.1598], ["Si", 1.0, 0.5, 0.1968], ["Si", 0.1667, 0.8333, 0.1968], ["Si", 0.0, 0.0, 0.1968], ["Si", 0.1667, 0.3333, 0.1968], ["Si", 0.3333, 0.6667, 0.1968], ["Si", 0.3333, 0.1667, 0.1968], ["Si", 0.5, 0.5, 0.1968], ["Si", 0.6667, 0.8333, 0.1968], ["Si", 0.5, 1.0, 0.1968], ["Si", 0.6667, 0.3333, 0.1968], ["Si", 0.8333, 0.6667, 0.1968], ["Si", 0.8333, 0.1667, 0.1968], ["C", 0.1667, 0.6667, 0.2091], ["C", 0.3333, 0.0, 0.2091], ["C", 0.1667, 0.1667, 0.2091], ["C", 0.3333, 0.5, 0.2091], ["C", 0.5, 0.8333, 0.2091], ["C", 0.5, 0.3333, 0.2091], ["C", 0.6667, 0.6667, 0.2091], ["C", 0.8333, 0.0, 0.2091], ["C", 0.6667, 0.1667, 0.2091], ["C", 0.8333, 0.5, 0.2091], ["C", 0.0, 0.8333, 0.2091], ["C", 0.0, 0.3333, 0.2091], ["H", 0.1667, 0.6667, 0.23], ["H", 0.3333, 0.0, 0.23], ["H", 0.1667, 0.1667, 0.23], ["H", 0.3333, 0.5, 0.23], ["H", 0.5, 0.8333, 0.23], ["H", 0.5, 0.3333, 0.23], ["H", 0.6667, 0.6667, 0.23], ["H", 0.8333, 0.0, 0.23], ["H", 0.6667, 0.1667, 0.23], ["H", 0.8333, 0.5, 0.23], ["H", 0.0, 0.8333, 0.23], ["H", 0.0, 0.3333, 0.23], ["O", 0.9608, 0.8569, 0.7126], ["O", 0.6288, 0.2831, 0.6695], ["O", 0.4771, 0.7813, 0.7554], ["O", 0.3346, 0.6587, 0.9665], ["Ba", 0.4947, 0.3339, 0.9329], ["O", 0.6538, 0.3262, 0.5675], ["O", 0.1088, 0.4329, 0.9135], ["O", 0.0017, 0.3469, 0.8252], ["O", 0.8664, 0.976, 0.6705], ["O", 0.4084, 0.0631, 0.9165], ["O", 0.4963, 0.9965, 0.9679], ["Zn", 0.3219, 0.3196, 0.5892], ["Zn", 0.0984, 0.8876, 0.7433], ["O", 0.1639, 0.3346, 0.9673], ["Zn", 0.4965, 0.6602, 0.595], ["O", 0.3924, 0.4215, 0.6708], ["Ba", 0.6654, 0.0325, 0.9293], ["Zn", 0.1752, 0.5036, 0.5848], ["O", 0.1631, 0.2044, 0.6154], ["Ba", 0.9524, 0.8469, 0.9314], ["Zn", 0.1206, 0.9674, 0.6905], ["Zn", 0.8346, 0.3535, 0.5855], ["Zn", 0.4672, 0.1521, 0.5871], ["O", 0.7274, 0.705, 0.8807], ["Ba", 0.4618, 0.8702, 0.829], ["O", 0.772, 0.6103, 0.6686], ["O", 0.6651, 0.0465, 0.7983], ["Zn", 0.8204, 0.8142, 0.5878], ["O", 0.9231, 0.9313, 0.8364], ["O", 0.8643, 0.5718, 0.8456], ["O", 0.6603, 0.6502, 0.6106], ["Zn", 0.2757, 0.6795, 0.7479], ["Zn", 0.3302, 0.9883, 0.9503], ["O", 0.6522, 0.9565, 0.8649], ["O", 0.8289, 0.6604, 0.9679], ["O", 0.2916, 0.5232, 0.615], ["O", 0.4713, 0.9157, 0.6988], ["Zn", 0.7224, 0.8261, 0.8502], ["Zn", 0.774, 0.2067, 0.73], ["Zn", 0.0329, 0.4396, 0.7932], ["Zn", 0.2893, 0.2339, 0.7247], ["Zn", 0.3449, 0.8495, 0.5885], ["O", 0.8266, 0.6577, 0.5675], ["O", 0.4852, 0.8312, 0.6135], ["Ba", 0.5714, 0.4647, 0.8498], ["O", 0.2586, 0.1511, 0.8661], ["O", 0.0782, 0.8528, 0.8853], ["O", 0.1629, 0.0816, 0.6617], ["O", 0.1584, 0.3271, 0.5674], ["Zn", 0.1668, 0.5017, 0.9478], ["Zn", 0.1177, 0.3904, 0.7278], ["O", 0.8366, 0.1712, 0.9675], ["Zn", 0.6009, 0.6974, 0.9055], ["O", 0.6744, 0.3406, 0.9665], ["Zn", 0.3168, 0.6952, 0.6334], ["Zn", 0.0316, 0.1656, 0.6818], ["Zn", 0.0018, 0.1694, 0.9496], ["Zn", 0.1256, 0.9347, 0.5922], ["Ba", 0.628, 0.2687, 0.7916], ["Zn", 0.6728, 0.9919, 0.589], ["Ba", 0.9422, 0.4751, 0.6692], ["Zn", 0.996, 0.1566, 0.5899], ["O", 0.0871, 0.1986, 0.7191], ["O", 0.6641, 0.8313, 0.5679], ["O", 0.1637, 0.4755, 0.7653], ["Ba", 0.0415, 0.2133, 0.8792], ["O", 0.3198, 0.1633, 0.5665], ["O", 0.8865, 0.4854, 0.7824], ["O", 0.0095, 0.4959, 0.5678], ["O", 0.5941, 0.7224, 0.6962], ["O", 0.8451, 0.5402, 0.913], ["Ba", 0.4284, 0.5188, 0.782], ["O", 0.8452, 0.3002, 0.8771], ["O", 0.4262, 0.3176, 0.8094], ["O", 0.0045, 0.5025, 0.9676], ["O", 0.5862, 0.1398, 0.7449], ["O", 0.801, 0.4393, 0.6153], ["Ba", 0.9213, 0.087, 0.8014], ["Zn", 0.3562, 0.1441, 0.8314], ["Zn", 0.2357, 0.3717, 0.6446], ["O", 0.4148, 0.42, 0.7343], ["O", 0.6666, 0.8389, 0.9669], ["O", 0.0556, 0.322, 0.6617], ["Zn", 0.5753, 0.4373, 0.6717], ["O", 0.1613, 0.8372, 0.9666], ["Zn", 0.7929, 0.7812, 0.6882], ["O", 0.2003, 0.6956, 0.6594], ["Zn", 0.0965, 0.9517, 0.8517], ["O", 0.3361, 0.1624, 0.9674], ["O", 0.8337, 0.1791, 0.5681], ["Zn", 0.5808, 0.8438, 0.7211], ["O", 0.9991, 0.9517, 0.7667], ["O", 0.9623, 0.8549, 0.6171], ["O", 0.3131, 0.9916, 0.6104], ["Zn", 0.6318, 0.3169, 0.6341], ["O", 0.263, 0.0437, 0.7206], ["O", 0.5705, 0.685, 0.8263], ["Zn", 0.6032, 0.9793, 0.7649], ["Zn", 0.2931, 0.1297, 0.633], ["Zn", 0.4229, 0.5328, 0.7034], ["O", 0.7614, 0.0203, 0.7353], ["Zn", 0.9771, 0.0215, 0.6369], ["O", 0.5133, 0.0096, 0.5681], ["Zn", 0.9346, 0.0051, 0.7351], ["O", 0.1254, 0.7296, 0.7519], ["O", 0.9975, 0.9946, 0.5684], ["Zn", 0.8455, 0.5081, 0.9505], ["Zn", 0.8963, 0.6691, 0.8792], ["O", 0.0068, 0.0114, 0.969], ["O", 0.2276, 0.9352, 0.8259], ["Zn", 0.9464, 0.4425, 0.9047], ["O", 0.4975, 0.5035, 0.9675], ["Ba", 0.6492, 0.9918, 0.6562], ["Zn", 0.3087, 0.7344, 0.6895], ["Zn", 0.8129, 0.6846, 0.6348], ["Zn", 0.511, 0.6709, 0.949], ["O", 0.4863, 0.4911, 0.5687], ["Zn", 0.9067, 0.4226, 0.8457], ["O", 0.4699, 0.2922, 0.6138], ["O", 0.9252, 0.0715, 0.9179], ["Zn", 0.6663, 0.4974, 0.5894], ["O", 0.8286, 0.0499, 0.6142], ["O", 0.3391, 0.6739, 0.5676], ["O", 0.9272, 0.3898, 0.722], ["O", 0.5612, 0.1921, 0.8411], ["Zn", 0.969, 0.533, 0.7484], ["O", 0.2635, 0.5805, 0.7135], ["Ba", 0.9873, 0.7567, 0.803], ["Zn", 0.4429, 0.0479, 0.7189], ["Zn", 0.2735, 0.0212, 0.8907], ["Zn", 0.6748, 0.1425, 0.8616], ["O", 0.1743, 0.827, 0.5676]]}, "definitions": "The barrier for holes is the channel's valence edge less the insulator's, and that for electrons is the insulator's conduction edge less the channel's. By our own rule, the glass's valence edge passes over one filled level for every 20 anions, which in oxides usually puts it 0.2 to 0.7 eV under the highest, and with nitrogen can put it further. Its conduction edge passes over up to as many empty levels that are spread over fewer than ten atoms.", "run_times": ["r²SCAN and HSE06 on the channel's crystal (8 atoms): 8 s on 16 vCPUs (Intel Xeon).", "melt, quench and vibrations of the glass with PET-MAD, 6 runs (130 atoms): 1,523 to 2,144 s each on 4 vCPUs (AMD EPYC, Intel Xeon).", "r²SCAN relaxation of the glass in the DFT code, 6 runs (130 atoms): 283 to 1,526 s each on 16 vCPUs (Intel Xeon).", "levels of the glass in the DFT code, once with HSE06 and twice with dielectric-dependent PBE0, 6 runs (130 atoms): 725 to 3,055 s each on 16 vCPUs (Intel Xeon).", "melt and quench of the insulator on the channel with PET-MAD, 10 runs (300 atoms): 898 to 1,646 s each on 16 vCPUs (AMD EPYC, Intel Xeon).", "r²SCAN relaxation of the stack in the DFT code, 10 runs (396 atoms): 366 to 791 s each on 16 vCPUs (AMD EPYC, Intel Xeon)."]}